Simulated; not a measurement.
{"formula": "RbZr2(PO4)3", "space_group": "R-3c", "property": "elastic stiffness", "method": {"name": "r²SCAN, from the stresses under strains of about 1% with the atoms relaxed, at 0 K", "program": "dft", "known_error": "In our tests of r²SCAN on semiconductors and insulators without moments, the bulk modulus was typically 6% from the measured one (167 crystals), and the shear modulus 4%, mostly too high (57)."}, "notes": ["The constants are the independent ones, in Voigt's notation, with x along a and y in the plane of a and b.", "The first three moduli are a polycrystal's, as Hill's means of Reuss's and Voigt's bounds, and they give the sound speeds and the Debye temperature. The hydrostatic bulk modulus is a single crystal's, in the limit of zero pressure. The minimum conductivity is Cahill's estimate of what vibrations alone would carry in the same solid fully disordered, at high temperature, and isn't the crystal's.", "An elastically stable crystal can still have unstable vibrations.", "The remaining notes are on the crystal's structure and ground state.", "The gap in r²SCAN is typically 20 to 30% too narrow, by our tests."], "structure": {"cell": {"a": 8.707, "c": 24.529}, "sites": [["Rb", "6b", 0, 0, 0], ["Zr", "12c", 0, 0, 0.1511], ["P", "18e", 0.2848, 0, 0.25], ["O", "36f", 0.0262, 0.2017, 0.9004], ["O", "36f", 0.0548, 0.2143, 0.2009]], "relaxed_in": "r²SCAN", "starting_structure": "a calculated one from the Materials Cloud three-dimensional crystals database, as copied in the data set Massive Atomic Diversity"}, "values": {"bulk_modulus_GPa": 123, "shear_modulus_GPa": 50.5, "young_modulus_GPa": 133, "poisson_ratio": 0.32, "elastically_stable": true, "elastic_constants_GPa": {"C11": 166, "C12": 83.4, "C13": 106, "C33": 195, "C44": 77.3, "C14": -14.1}, "density_g_per_cm3": 3.42, "hydrostatic_bulk_modulus_GPa": 122, "bulk_modulus_bounds_GPa": [122, 124], "shear_modulus_bounds_GPa": [46.3, 54.6], "universal_anisotropy_index": 0.91, "bulk_over_shear_modulus": 2.44, "young_moduli_along_x_y_z_GPa": [97.9, 97.9, 105], "linear_compressibilities_along_x_y_z_per_TPa": [3.41, 3.41, 1.4], "longitudinal_sound_speed_km_per_s": 7.46, "transverse_sound_speed_km_per_s": 3.84, "mean_sound_speed_km_per_s": 4.3, "debye_temperature_K": 520, "minimum_lattice_thermal_conductivity_W_per_m_K": 1.4}, "measured": ["Measured: density 3.51 g/cm³ (single crystal, directly measured density)."], "ground_state": {"method": "r²SCAN", "program": "dft", "energy_above_hull_meV_per_atom": 0, "magnetic_order": "none"}, "run_times": {"this_property": ["r²SCAN relaxation in a fixed cell for the elastic constants, 5 runs (36 atoms, 50 k-points): from 13 s (3 steps) to 42 s (6 steps) on 16 vCPUs (AMD EPYC), summing to 2.6 min."]}}